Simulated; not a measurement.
{"formula": "TlInS2", "space_group": "P6_3/mmc", "property": "spin–orbit splittings at the band edges", "method": {"name": "r²SCAN with spin–orbit coupling", "program": "dft", "known_error": "In our tests on 11 semiconductors with no atom heavier than tellurium, r²SCAN's split-off energies were typically 5% under the measured ones (in Carrier and Wei, arXiv:cond-mat/0403409), while its gaps are usually too narrow, and its spin splittings have had only one test against measurement (Sakano et al., arXiv:1205.3005)."}, "notes": ["The bands, and so the gap, were made self-consistent with spin–orbit coupling, with no atom moved.", "The crystal has an inversion, which with time reversal keeps every level twofold, so no band's spins are split.", "The remaining notes are on the crystal's structure and ground state.", "The measured crystal that matches it was made under high pressure, and may be only metastable at normal pressure.", "With spin–orbit coupling a gap in r²SCAN is usually too narrow, so it needn't be nearer the real one than the gap without."], "caution": "The crystal's structure or ground state is in some doubt; see the notes after the results.", "structure": {"cell": {"a": 3.862, "c": 14.964}, "sites": [["Tl", "2c", "1/3", "2/3", 0.25], ["In", "2a", 0, 0, 0], ["S", "4f", "1/3", "2/3", 0.5961]], "relaxed_in": "r²SCAN", "starting_structure": "a measured one from the Crystallography Open Database"}, "values": {"r²SCAN_gap_without_the_coupling_eV": 0.67, "r²SCAN_gap_with_the_coupling_eV": 0.53, "valence_top_at": "Γ", "conduction_bottom_at": "K", "valence_spin_splitting_meV": 0, "valence_spin_splitting_coefficient_α_eV_Å": 0, "conduction_spin_splitting_meV": 0, "conduction_spin_splitting_coefficient_α_eV_Å": 0}, "measured": ["Measured on TlInS2 (layered, C2/c): band gap 2.28 eV (fundamental absorption edge).", "Measured on TlInS2 (C2/c): band gap 2.2 eV (indirect)."], "ground_state": {"method": "r²SCAN", "program": "dft", "energy_above_hull_meV_per_atom": 0, "magnetic_order": "none"}, "notes_on_the_results": {"notes": ["Without the coupling, neither edge is a threefold level that lies clear of the other bands, so no split-off energy is given.", "The remaining notes are on the crystal's structure and ground state.", "Without spin–orbit coupling, a narrow gap in r²SCAN of a compound of Sb, Te, Hg or Tl can be too wide as well as too narrow."]}, "run_times": {"this_property": ["r²SCAN+SOC single point with band energies (8 atoms, 98 k-points, with a search for the band edges over many further k-points): 8 s on 16 vCPUs (AMD EPYC)."]}}